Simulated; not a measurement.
{"formula": "AcSb", "space_group": "Fm-3m", "property": "band gap", "method": {"name": "HSE06, without phonons or spin–orbit coupling, but for the values that name the coupling", "program": "dft"}, "notes": ["The change that spin–orbit coupling makes to the gap is from HSE06 made self-consistent with it.", "In our tests on 16 gaps under 4 eV, HSE06 with the coupling was 0.2 eV narrower than measured on average, and it can be 1 eV narrower in an ionic crystal."], "caution": "Some of these results are doubtful; see the notes after them.", "values": {"band_gap_eV": 0.1, "gap_type": "indirect", "valence_top_at": "Γ", "conduction_bottom_at": "X", "least_direct_gap_eV": 0.63, "least_direct_gap_at": "X", "band_gap_with_spin_orbit_eV": 0.0}, "structure": {"cell": {"a": 6.773}, "sites": [["Ac", "4a", 0, 0, 0], ["Sb", "4b", 0.5, 0.5, 0.5]], "relaxed_in": "r²SCAN+rVV10", "starting_structure": "a calculated one, made by putting other elements into a structure from the Materials Project or the Crystallography Open Database and relaxing it with the learned potential PET-OMat"}, "ground_state": {"method": "r²SCAN+rVV10", "program": "dft", "energy_above_hull_meV_per_atom": 0, "band_gap_eV": 0.0, "band_gap_with_spin_orbit_eV": 0.0, "magnetic_order": "none"}, "notes_on_the_results": {"notes": ["With the coupling, any gap is under 0.05 eV.", "The remaining notes are on the crystal's structure and ground state.", "The ground state's bands, in r²SCAN+rVV10, touch or overlap only slightly, and that functional can close a real gap.", "Spin–orbit coupling takes the ground state's density of states at the Fermi level from 0.02 to 0.04 per eV per atom."], "on_the_method": {"known_error": "In our tests on 27 semiconductors to which it gave under 1 eV, HSE06 missed the measured gap by 0.2 eV on average."}}, "run_times": {"this_property": ["HSE06 single point with band energies, 6 runs (2 atoms, 6×6×6 k-mesh): from 44 s (bands at 1 k-point) to 2.1 min (bands at 6 k-points) on 16 vCPUs, summing to 7.7 min.", "HSE06+SOC single point (2 atoms, 6×6×6 k-mesh): 64 min on 16 vCPUs (Intel Xeon).", "Together these used 19 vCPU-hours."]}}